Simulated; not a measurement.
{"material": "Ba₀.₅Pb₀.₅HfO₃/Ba₀.₅Pb₀.₅SnO₃ on Ba₀.₅Pb₀.₅SnO₃(001)", "family": "junctions of perovskite oxides", "design": {"substrate": "Ba0.5Pb0.5SnO3", "face": "001", "first": "Ba0.5Pb0.5HfO3", "second": "Ba0.5Pb0.5SnO3"}, "junction": "Ba₀.₅Pb₀.₅HfO₃/Ba₀.₅Pb₀.₅SnO₃ on Ba₀.₅Pb₀.₅SnO₃(001)", "structure": "perovskite", "substrate": "Ba₀.₅Pb₀.₅SnO₃", "face": "(001)", "method": {"program": "dft", "version": "0.2.0 for most permittivities and relaxations of superlattices", "settings": "PAW at 520 eV. Each layer is relaxed in r²SCAN as a strained bulk crystal. Its band edges are those of a dielectric-dependent hybrid, which is PBE0 with its share of exact exchange set once to the inverse of the layer's electronic permittivity in r²SCAN. r²SCAN adds the shifts from a finer k-mesh and from spin–orbit coupling. The potentials at the atoms of an r²SCAN superlattice line up the two layers, whose middles are held while the interfaces relax, and the barriers are the mean of its two interfaces'."}, "check_against_measurements": {"summary": "The barrier for holes was compared with five measured junctions (Schafranek et al., 2011; Treske et al., 2015; Baniecki et al., 2017; Kim et al., 2019; Hoffmann et al., 2026), which are too few for a verdict. Two of the five are photoemission values that their authors think 0.3 and 0.4 eV too small, and two more junctions were left out since laboratories disagree. Its mean error was 0.58 eV in a value, more than the measured values' mean size of 0.34 eV, and 0.43 eV in a change between two junctions, which beats predicting no change (0.73 eV) only through one of the five. Two barriers calculated as 1.1 eV were measured as 0.16 and 0.30 eV, and one calculated as −0.54 eV as 0.15 eV. HSE06, which hadn't been chosen beforehand, did better on the same five, with 0.37 eV in a value and 0.16 eV in a change. The barrier for electrons did worse than predicting no change, with a mean error of 1.2 eV on six junctions, whose values were derived from valence offsets and gaps, or from tunnelling fits that their authors call underestimates (Kim et al., 2017 and 2019; Cho et al., 2021). Alloys and the gaps are unchecked.", "properties": {"barrier for holes": {"bar": "missed, with too few cases, an error in a change of 0.43 eV, against a bar of 0.35 and 0.73 for predicting no change, and an error in a value of 0.58 eV, against a bar of 0.17", "least_change_taken_as_resolved": "0.75 eV"}}, "failed": {"barrier for electrons": "an error in a change of 0.83 eV, against a bar of 0.13 and 0.27 for predicting no change"}}, "warnings": "An alloy is one small ordered cell, the interfaces are undoped, and the atoms don't vibrate. Whether a layer could be grown, or would relax its strain, separate or take another structure, is untested. Each bulk layer keeps a centre of inversion, so a ferroelectric is calculated unpolarised. The superlattice's free planes can polarise. In five junctions with a titanate, barring their moves in the plane changed the r²SCAN line-up by up to 0.05 eV. Relaxed in the DFT code's r²SCAN, eleven alloys' lattice constants lay from 0.1% below to 0.8% above the interpolated ones, so an alloy's strains can be out by that much. Two B cations in equal amounts are in rock-salt order, whose gap may be far from a random alloy's. The layers share an AO plane at one interface and a BO₂ plane at the other, and the barriers are the mean of the two. Those planes leave no charge even where the cations' valences differ, so any electron gas is left out.", "definitions": "The barrier for electrons is the second layer's conduction edge less the first's, and that for holes is the first's valence edge less the second's. Of the four methods, the last is the result, and the only one that the check against measurements speaks of. The substrate only sets the lattice in the plane. Strain is positive under tension, against a lattice that in an alloy is interpolated linearly between calculated ones.", "barriers_from_the_first_layer_into_the_second_eV": {"r²SCAN": {"electrons": -2.315, "holes": 0.374}, "HSE06": {"electrons": -2.498, "holes": 0.536}, "dielectric-dependent hybrid": {"electrons": -2.503, "holes": 0.551}, "that hybrid with spin–orbit coupling": {"electrons": -1.919, "holes": 0.565}}, "calculated_alignment": "staggered (type II)", "layers": [{"material": "Ba₀.₅Pb₀.₅HfO₃", "is_an_ordered_model_of_an_alloy": true, "strains_along_the_cell_vectors_in_the_plane_percent": [-1.02, -1.02], "principal_strains_in_the_plane_percent": [-1.02, -1.02], "strain_along_the_growth_percent": 1.1, "mean_bonds_A": {"Hf–O": 2.081}, "mean_B_O_B_angles_degrees": {"in the plane": 166.1, "across the plane": 165.9}, "electronic_permittivity_r2scan": 4.99, "share_of_exact_exchange": 0.2, "orbitals_of_the_edges_r2scan": {"valence": {"O 2p": 0.781, "Pb 6s": 0.211}, "conduction": {"O 2s": 0.012, "O 2p": 0.025, "Hf 5d": 0.863, "Pb 6p": 0.097}}, "gap_eV": {"r²SCAN": 3.906, "HSE06": 4.658, "dielectric-dependent hybrid": 4.98, "that hybrid with spin–orbit coupling": 4.38}, "structure_before_relaxing_A": {"symbols": ["O", "O", "O", "O", "O", "O", "O", "O", "O", "O", "O", "O", "Hf", "Hf", "Hf", "Hf", "Ba", "Pb", "Ba", "Pb"], "cell": [[5.801, 0.0, 0.0], [0.0, 5.801, 0.0], [0.0, 0.0, 8.339328]], "positions": [[1.305225, 1.595275, -0.208501], [4.205725, 1.305225, 0.208501], [1.595275, 4.495775, -0.208501], [4.495775, 4.205725, 0.208501], [0.290025, 0.0, 2.084832], [2.610475, 2.9005, 2.084832], [1.305225, 1.595275, 4.378165], [4.205725, 1.305225, 3.961163], [1.595275, 4.495775, 4.378165], [4.495775, 4.205725, 3.961163], [-0.290025, 0.0, 6.254496], [3.190525, 2.9005, 6.254496], [0.0, 0.0, 0.0], [2.9005, 2.9005, 0.0], [0.0, 0.0, 4.169664], [2.9005, 2.9005, 4.169664], [2.9005, 0.0, 2.084832], [0.0, 2.9005, 2.084832], [2.9005, 0.0, 6.254496], [0.0, 2.9005, 6.254496]]}, "structure_after_relaxing_A": {"symbols": ["O", "O", "O", "O", "O", "O", "O", "O", "O", "O", "O", "O", "Hf", "Hf", "Hf", "Hf", "Ba", "Pb", "Ba", "Pb"], "cell": [[5.801, 0.0, 0.0], [0.0, 5.801, 0.0], [0.0, 0.0, 8.379513]], "positions": [[1.307545, 1.592961, 8.176285], [4.200044, 1.299542, 0.000254], [1.600956, 4.501458, 8.379259], [4.493455, 4.208039, 0.203228], [0.12309, 0.228106, 2.094878], [2.672097, 2.777709, 2.094878], [1.307545, 1.592961, 4.392985], [4.200044, 1.299542, 4.189503], [1.600956, 4.501458, 4.190011], [4.493455, 4.208039, 3.986529], [5.67791, -0.228106, 6.284635], [3.128903, 3.023291, 6.284635], [0.0, 0.0, 0.0], [2.9005, 2.9005, 0.0], [0.0, 0.0, 4.189757], [2.9005, 2.9005, 4.189757], [2.944504, -0.044046, 2.094878], [0.133998, 2.766365, 2.094878], [2.856496, 0.044046, 6.284635], [-0.133998, 3.034635, 6.284635]]}}, {"material": "Ba₀.₅Pb₀.₅SnO₃", "is_an_ordered_model_of_an_alloy": true, "strains_along_the_cell_vectors_in_the_plane_percent": [0.0, 0.0], "principal_strains_in_the_plane_percent": [0.0, 0.0], "strain_along_the_growth_percent": 0.37, "mean_bonds_A": {"Sn–O": 2.064}, "mean_B_O_B_angles_degrees": {"in the plane": 169.9, "across the plane": 165.9}, "electronic_permittivity_r2scan": 4.87, "share_of_exact_exchange": 0.205, "orbitals_of_the_edges_r2scan": {"valence": {"O 2p": 0.836, "Pb 6s": 0.15, "Pb 6p": 0.006}, "conduction": {"O 2s": 0.172, "O 2p": 0.174, "Sn 5s": 0.612, "Ba 6s": 0.011, "Pb 6s": 0.027}}, "gap_eV": {"r²SCAN": 1.965, "HSE06": 2.696, "dielectric-dependent hybrid": 3.028, "that hybrid with spin–orbit coupling": 3.025}, "structure_before_relaxing_A": {"symbols": ["O", "O", "O", "O", "O", "O", "O", "O", "O", "O", "O", "O", "Sn", "Sn", "Sn", "Sn", "Ba", "Pb", "Ba", "Pb"], "cell": [[5.801, 0.0, 0.0], [0.0, 5.801, 0.0], [0.0, 0.0, 8.203]], "positions": [[1.305225, 1.595275, -0.205096], [4.205725, 1.305225, 0.205096], [1.595275, 4.495775, -0.205096], [4.495775, 4.205725, 0.205096], [0.29002, 0.0, 2.05075], [2.61048, 2.9005, 2.05075], [1.305225, 1.595275, 4.306596], [4.205725, 1.305225, 3.896404], [1.595275, 4.495775, 4.306596], [4.495775, 4.205725, 3.896404], [-0.29002, 0.0, 6.15225], [3.19052, 2.9005, 6.15225], [0.0, 0.0, 0.0], [2.9005, 2.9005, 0.0], [0.0, 0.0, 4.1015], [2.9005, 2.9005, 4.1015], [2.9005, 0.0, 2.05075], [0.0, 2.9005, 2.05075], [2.9005, 0.0, 6.15225], [0.0, 2.9005, 6.15225]]}, "structure_after_relaxing_A": {"symbols": ["O", "O", "O", "O", "O", "O", "O", "O", "O", "O", "O", "O", "Sn", "Sn", "Sn", "Sn", "Ba", "Pb", "Ba", "Pb"], "cell": [[5.801, 0.0, 0.0], [0.0, 5.801, 0.0], [0.0, 0.0, 8.233284]], "positions": [[1.346088, 1.554399, 8.070616], [4.250444, 1.349955, 0.000765], [1.550556, 4.451045, 8.232518], [4.454912, 4.246601, 0.162667], [0.1122, 0.228698, 2.058321], [2.671036, 2.789172, 2.058321], [1.346088, 1.554399, 4.279309], [4.250444, 1.349955, 4.115876], [1.550556, 4.451045, 4.117407], [4.454912, 4.246601, 3.953974], [5.6888, -0.228698, 6.174963], [3.129964, 3.011828, 6.174963], [-0.0, 0.0, -0.0], [2.9005, 2.9005, -0.0], [-0.0, 0.0, 4.116642], [2.9005, 2.9005, 4.116642], [2.932734, -0.032411, 2.058321], [0.134153, 2.765682, 2.058321], [2.868266, 0.032411, 6.174963], [-0.134153, 3.035318, 6.174963]]}}], "superlattice": {"thicknesses_A": {"Ba₀.₅Pb₀.₅HfO₃": 23.0, "Ba₀.₅Pb₀.₅SnO₃": 26.8}, "atoms_held": [1, 3, 6, 8, 11, 14, 17, 20, 23, 26, 29, 31, 34, 36, 39, 42, 45, 48, 51, 53, 56, 59, 63, 66, 70, 73, 76, 79, 82, 85, 89, 92, 95, 98, 102, 105, 108, 111, 115, 118], "structure_before_relaxing_A": {"symbols": ["O", "O", "O", "O", "O", "O", "O", "O", "O", "O", "O", "O", "O", "O", "O", "O", "O", "O", "O", "O", "O", "O", "O", "O", "O", "O", "O", "O", "O", "O", "O", "O", "O", "Hf", "Hf", "Hf", "Hf", "Hf", "Hf", "Hf", "Hf", "Hf", "Hf", "Hf", "Ba", "Ba", "Ba", "Pb", "Pb", "Pb", "Ba", "Ba", "Pb", "Pb", "Pb", "O", "O", "O", "O", "O", "O", "O", "O", "O", "O", "O", "O", "O", "O", "O", "O", "O", "O", "O", "O", "O", "O", "O", "O", "O", "O", "O", "O", "O", "O", "O", "O", "O", "O", "O", "O", "O", "O", "O", "Sn", "Sn", "Sn", "Sn", "Sn", "Sn", "Sn", "Sn", "Sn", "Sn", "Sn", "Sn", "Sn", "Ba", "Ba", "Ba", "Pb", "Pb", "Pb", "Ba", "Ba", "Ba", "Ba", "Pb", "Pb", "Pb"], "cell": [[5.801, 0.0, 0.0], [0.0, 5.801, 0.0], [0.0, 0.0, 49.801834]], "positions": [[1.307545, 1.592961, 49.598606], [1.307545, 1.592961, 8.176285], [1.307545, 1.592961, 16.555798], [4.200044, 1.299542, 8.379767], [4.200044, 1.299542, 16.75928], [1.600956, 4.501458, 49.80158], [1.600956, 4.501458, 8.379259], [1.600956, 4.501458, 16.758772], [4.493455, 4.208039, 8.582741], [4.493455, 4.208039, 16.962254], [0.12309, 0.228106, 2.094878], [0.12309, 0.228106, 10.474391], [0.12309, 0.228106, 18.853904], [2.672097, 2.777709, 2.094878], [2.672097, 2.777709, 10.474391], [2.672097, 2.777709, 18.853904], [1.307545, 1.592961, 4.392985], [1.307545, 1.592961, 12.772498], [1.307545, 1.592961, 21.152011], [4.200044, 1.299542, 4.189503], [4.200044, 1.299542, 12.569016], [4.200044, 1.299542, 20.948529], [1.600956, 4.501458, 4.190011], [1.600956, 4.501458, 12.569524], [1.600956, 4.501458, 20.949037], [4.493455, 4.208039, 3.986529], [4.493455, 4.208039, 12.366042], [4.493455, 4.208039, 20.745555], [5.67791, 5.572894, 6.284635], [5.67791, 5.572894, 14.664148], [3.128903, 3.023291, 6.284635], [3.128903, 3.023291, 14.664148], [3.128903, 3.023291, 23.043661], [-0.0, -0.0, -0.0], [-0.0, -0.0, 8.379513], [-0.0, -0.0, 16.759026], [2.9005, 2.9005, 8.379513], [2.9005, 2.9005, 16.759026], [-0.0, -0.0, 4.189757], [-0.0, -0.0, 12.56927], [-0.0, -0.0, 20.948783], [2.9005, 2.9005, 4.189757], [2.9005, 2.9005, 12.56927], [2.9005, 2.9005, 20.948783], [2.944504, 5.756954, 2.094878], [2.944504, 5.756954, 10.474391], [2.944504, 5.756954, 18.853904], [0.133998, 2.766365, 2.094878], [0.133998, 2.766365, 10.474391], [0.133998, 2.766365, 18.853904], [2.856496, 0.044046, 6.284635], [2.856496, 0.044046, 14.664148], [5.667002, 3.034635, 6.284635], [5.667002, 3.034635, 14.664148], [5.667002, 3.034635, 23.043661], [1.346088, 1.554399, 24.939314], [1.346088, 1.554399, 33.172598], [1.346088, 1.554399, 41.405882], [4.250444, 1.349955, 25.102747], [4.250444, 1.349955, 33.336031], [4.250444, 1.349955, 41.569315], [4.250444, 1.349955, 0.000765], [1.550556, 4.451045, 25.101216], [1.550556, 4.451045, 33.3345], [1.550556, 4.451045, 41.567784], [4.454912, 4.246601, 25.264649], [4.454912, 4.246601, 33.497933], [4.454912, 4.246601, 41.731217], [4.454912, 4.246601, 0.162667], [0.1122, 0.228698, 27.160303], [0.1122, 0.228698, 35.393587], [0.1122, 0.228698, 43.626871], [2.671036, 2.789172, 27.160303], [2.671036, 2.789172, 35.393587], [2.671036, 2.789172, 43.626871], [1.346088, 1.554399, 29.381291], [1.346088, 1.554399, 37.614575], [1.346088, 1.554399, 45.847859], [4.250444, 1.349955, 29.217858], [4.250444, 1.349955, 37.451142], [4.250444, 1.349955, 45.684426], [1.550556, 4.451045, 29.219389], [1.550556, 4.451045, 37.452673], [1.550556, 4.451045, 45.685957], [4.454912, 4.246601, 29.055956], [4.454912, 4.246601, 37.28924], [4.454912, 4.246601, 45.522524], [5.6888, 5.572302, 23.043661], [5.6888, 5.572302, 31.276945], [5.6888, 5.572302, 39.510229], [5.6888, 5.572302, 47.743513], [3.129964, 3.011828, 31.276945], [3.129964, 3.011828, 39.510229], [3.129964, 3.011828, 47.743513], [-0.0, -0.0, 25.101982], [-0.0, -0.0, 33.335266], [-0.0, -0.0, 41.56855], [2.9005, 2.9005, 25.101982], [2.9005, 2.9005, 33.335266], [2.9005, 2.9005, 41.56855], [2.9005, 2.9005, 0.0], [-0.0, -0.0, 29.218624], [-0.0, -0.0, 37.451908], [-0.0, -0.0, 45.685192], [2.9005, 2.9005, 29.218624], [2.9005, 2.9005, 37.451908], [2.9005, 2.9005, 45.685192], [2.932734, 5.768589, 27.160303], [2.932734, 5.768589, 35.393587], [2.932734, 5.768589, 43.626871], [0.134153, 2.765682, 27.160303], [0.134153, 2.765682, 35.393587], [0.134153, 2.765682, 43.626871], [2.868266, 0.032411, 23.043661], [2.868266, 0.032411, 31.276945], [2.868266, 0.032411, 39.510229], [2.868266, 0.032411, 47.743513], [5.666847, 3.035318, 31.276945], [5.666847, 3.035318, 39.510229], [5.666847, 3.035318, 47.743513]]}, "structure_after_relaxing_A": {"symbols": ["O", "O", "O", "O", "O", "O", "O", "O", "O", "O", "O", "O", "O", "O", "O", "O", "O", "O", "O", "O", "O", "O", "O", "O", "O", "O", "O", "O", "O", "O", "O", "O", "O", "Hf", "Hf", "Hf", "Hf", "Hf", "Hf", "Hf", "Hf", "Hf", "Hf", "Hf", "Ba", "Ba", "Ba", "Pb", "Pb", "Pb", "Ba", "Ba", "Pb", "Pb", "Pb", "O", "O", "O", "O", "O", "O", "O", "O", "O", "O", "O", "O", "O", "O", "O", "O", "O", "O", "O", "O", "O", "O", "O", "O", "O", "O", "O", "O", "O", "O", "O", "O", "O", "O", "O", "O", "O", "O", "O", "Sn", "Sn", "Sn", "Sn", "Sn", "Sn", "Sn", "Sn", "Sn", "Sn", "Sn", "Sn", "Sn", "Ba", "Ba", "Ba", "Pb", "Pb", "Pb", "Ba", "Ba", "Ba", "Ba", "Pb", "Pb", "Pb"], "cell": [[5.801, 0.0, 0.0], [0.0, 5.801, 0.0], [0.0, 0.0, 49.801834]], "positions": [[1.508653, 1.403602, 49.691145], [1.307545, 1.592961, 8.176285], [1.310148, 1.590233, 16.561339], [4.200044, 1.299542, 8.379767], [4.200646, 1.29963, 16.758852], [1.417814, 4.304934, 49.821501], [1.600956, 4.501458, 8.379259], [1.600581, 4.500553, 16.758453], [4.493455, 4.208039, 8.582741], [4.493472, 4.207909, 16.961006], [0.10071, 0.192173, 2.103363], [0.12309, 0.228106, 10.474391], [0.118749, 0.22438, 18.856674], [2.679995, 2.800946, 2.102061], [2.672097, 2.777709, 10.474391], [2.675835, 2.781534, 18.856683], [1.268207, 1.632395, 4.363708], [1.307545, 1.592961, 12.772498], [1.311436, 1.588753, 21.133127], [4.16515, 1.273145, 4.184948], [4.200044, 1.299542, 12.569016], [4.204679, 1.307477, 20.942385], [1.625136, 4.534356, 4.194114], [1.600956, 4.501458, 12.569524], [1.592506, 4.496314, 20.942647], [4.523346, 4.177844, 4.012428], [4.493455, 4.208039, 12.366042], [4.475481, 4.225711, 20.758306], [5.68178, 5.584729, 6.284926], [5.67791, 5.572894, 14.664148], [3.11687, 3.016131, 6.280567], [3.128903, 3.023291, 14.664148], [3.102896, 3.008247, 23.044716], [0.002686, -0.003758, 0.01945], [0.0, 0.0, 8.379513], [-0.001075, 7.1e-05, 16.758895], [2.9005, 2.9005, 8.379513], [2.900305, 2.901336, 16.758917], [-0.007896, 0.000193, 4.192318], [0.0, 0.0, 12.56927], [-0.000436, -0.000148, 20.944203], [2.901229, 2.907221, 4.190554], [2.9005, 2.9005, 12.56927], [2.900166, 2.900363, 20.944218], [2.922167, 5.776536, 2.084345], [2.944504, 5.756954, 10.474391], [2.942347, 5.758726, 18.85291], [0.13883, 2.766976, 2.085295], [0.133998, 2.766365, 10.474391], [0.133587, 2.766617, 18.869483], [2.853522, 0.046784, 6.289942], [2.856496, 0.044046, 14.664148], [5.672072, 3.03422, 6.273544], [5.667002, 3.034635, 14.664148], [5.690426, 3.010907, 23.094829], [1.316832, 1.583052, 24.919811], [1.346088, 1.554399, 33.172598], [1.363365, 1.536073, 41.408433], [4.236479, 1.337436, 25.094426], [4.250444, 1.349955, 33.336031], [4.265126, 1.360957, 41.567488], [4.388544, 1.501411, 0.029582], [1.562149, 4.464168, 25.094193], [1.550556, 4.451045, 33.3345], [1.540199, 4.4377, 41.563661], [4.476146, 4.224698, 25.271558], [4.454912, 4.246601, 33.497933], [4.44101, 4.260267, 41.727426], [4.290759, 4.398458, 0.151748], [0.116741, 0.231769, 27.155234], [0.1122, 0.228698, 35.393587], [0.110893, 0.222345, 43.629205], [2.668291, 2.783196, 27.15526], [2.671036, 2.789172, 35.393587], [2.678078, 2.790132, 43.627195], [1.34951, 1.550549, 29.384818], [1.346088, 1.554399, 37.614575], [1.28868, 1.613779, 45.836047], [4.252105, 1.350257, 29.21553], [4.250444, 1.349955, 37.451142], [4.21136, 1.308333, 45.688578], [1.549639, 4.448785, 29.215949], [1.550556, 4.451045, 37.452673], [1.605938, 4.498904, 45.690628], [4.452488, 4.248604, 29.051137], [4.454912, 4.246601, 37.28924], [4.514887, 4.184147, 45.539563], [5.691979, 5.598467, 23.044707], [5.688279, 5.570942, 31.275652], [5.6888, 5.572302, 39.510229], [5.703791, 5.633642, 47.729289], [3.130888, 3.012477, 31.275665], [3.129964, 3.011828, 39.510229], [3.136413, 2.995783, 47.738506], [-0.003323, -0.00316, 25.094305], [0.0, 0.0, 33.335266], [0.001725, -0.002797, 41.567368], [2.90286, 2.903146, 25.094288], [2.9005, 2.9005, 33.335266], [2.901453, 2.898566, 41.567834], [2.898529, 2.898256, 0.027446], [0.001295, -0.00022, 29.215486], [0.0, 0.0, 37.451908], [0.003768, -0.006228, 45.686896], [2.900397, 2.89867, 29.215514], [2.9005, 2.9005, 37.451908], [2.897818, 2.896907, 45.686672], [2.934805, 5.766129, 27.159364], [2.932734, 5.768589, 35.393587], [2.937613, 5.764255, 43.615325], [0.132678, 2.76733, 27.160254], [0.134153, 2.765682, 35.393587], [0.13466, 2.756828, 43.628508], [2.861892, 0.038598, 23.029535], [2.868604, 0.031772, 31.275127], [2.868266, 0.032411, 39.510229], [2.88173, 0.017252, 47.764665], [5.66698, 3.034826, 31.276831], [5.666847, 3.035318, 39.510229], [5.645167, 2.997938, 47.695511]]}}, "run_times": ["r²SCAN relaxation of a strained layer in the DFT code, 4 runs (20 atoms): 36 to 129 s each on 16 vCPUs (AMD EPYC, Intel Xeon).", "r²SCAN bands and permittivity of a strained layer in the DFT code, 2 runs (20 atoms): 166 to 384 s each on 16 vCPUs (Intel Xeon).", "r²SCAN, HSE06, dielectric-dependent hybrid and spin–orbit levels of a strained layer in the DFT code, 2 runs (20 atoms): 121 to 245 s each on 16 vCPUs (AMD EPYC, Intel Xeon).", "r²SCAN relaxation of the superlattice (120 atoms): 268 s on 16 vCPUs (AMD EPYC)."]}